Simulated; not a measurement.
{"formula": "Be2GeSiAs4", "space_group": "I-4", "property": "point defect", "of": {"defect": "O on As's site"}, "method": {"name": "HSE06 supercell at one k-point, with the atoms held where r²SCAN left them after a search in PBEsol, and corrected for its size", "program": "VASP 6.6.1, with our DFT code for the band gap and the permittivities, our DFT code for the step to the valence-band top, and pydefect 0.10.1 for the correction", "known_error": "Twenty donors' levels were 0.13 eV from measured ones on average, but the eight deeper than 0.1 eV were 0.3 off and the worst 1.2. Any check of this hybrid's levels against measurement, here or in the notes, used r²SCAN's step from the supercell's highest filled level to the valence-band top. None was repeated with the hybrid's own step, which is used here. That step is calculated in our DFT code, and is taken to be the same in VASP."}, "notes": ["Charges from +1 to −1 were calculated, in a supercell of 48 atoms whose images lie 10.0 Å apart. There, at one mean-value k-point, away from Γ, VASP relaxed eleven defect structures with PBEsol, and then, with r²SCAN, the best at each charge that the defect held. A relaxation stops, often at its first step in the second functional, once it is predicted to gain under 4 meV more in the first or 8 meV in the second, and that gain is counted. One that runs out of steps may have up to 50 meV left. The size correction (after Kumagai and Oba) uses a static permittivity of 11.3 to 11.6 by axis.", "Only the nearest neighbours are listed, so longer bonds may be left out."], "structure": {"cell": {"a": 5.367, "c": 10.745}, "sites": [["Be", "2a", 0, 0, 0], ["Be", "2c", 0, 0.5, 0.25], ["Ge", "2b", 0, 0, 0.5], ["Si", "2d", 0, 0.5, 0.75], ["As", "8g", 0.2274, 0.2441, 0.1273]], "relaxed_in": "r²SCAN", "starting_structure": "a calculated one from the Open Quantum Materials Database"}, "values": {"host_band_gap_eV": 1.26, "stable_charges": [1, 0, -1], "transition_levels": [{"charges": "+1/0", "above_valence_band_eV": 0.21, "below_conduction_band_eV": 1.04}, {"charges": "0/-1", "above_valence_band_eV": 0.67, "below_conduction_band_eV": 0.59}]}, "ground_state": {"method": "r²SCAN", "program": "our DFT code", "energy_above_hull_meV_per_atom": 0, "magnetic_order": "none"}, "notes_on_the_results": {"notes": ["VASP then ran HSE06 on three of the defect's structures and on the perfect cell, with the atoms held. Those are the states that were stable in r²SCAN or might become so, and the hybrid hasn't tested any other charge. The valence-band top is the perfect cell's highest level, moved by HSE06's own step from its k-point to the true top, and the gap of 1.3 eV is HSE06's by our DFT code. The step from the perfect cell's highest filled level to the valence-band top is 0.63 eV, by two HSE06 runs in our DFT code on r²SCAN's structures: the perfect supercell at its one k-point, and the crystal's own cell on a k-mesh. Having only one k-point shifts that level, usually downwards through the exact exchange, and counting the step from it cancels that error.", "As the Fermi level rises through the gap, the defect's charge goes from +1 to 0, then −1. (+1/0) lies 0.21 eV above the valence-band top and 1.04 eV below the conduction-band bottom. (0/−1) lies 0.67 eV above the valence-band top and 0.59 eV below the conduction-band bottom.", "Counting from the valence-band top, the study from r²SCAN's energies, in the same gap, has (+1/0) at 0.16 eV; (0/−1) at 0.66 eV.", "At a charge of +1, it has 2 Be at 1.74 Å and 1 Si at 1.77 Å, where As had 2 Be at 2.26 Å, 1 Si at 2.37 Å and 1 Ge at 2.43 Å (of which 1 Ge is now 3.22 Å away), and lies 0.4 Å off the site. At a charge of 0, with one unpaired electron and 51% of the atoms' spin on one Ge, it has 2 Be at 1.73 Å and 1 Si at 1.76 Å, where As had 2 Be at 2.26 Å, 1 Si at 2.37 Å and 1 Ge at 2.43 Å (of which 1 Ge is now 3.03 Å away), and lies 0.6 Å off the site. At a charge of −1, it has 2 Be at 1.72 Å and 1 Si at 1.74 Å, where As had 2 Be at 2.26 Å, 1 Si at 2.37 Å and 1 Ge at 2.43 Å (of which 1 Ge is now 2.93 Å away), and lies 0.7 Å off the site.", "The remaining notes are on the crystal's structure and ground state.", "At its size, the gap in r²SCAN is typically 20 to 40% too narrow, by our tests, and can be under half the real one."]}, "run_times": {"this_property": ["Our DFT code, r²SCAN single point (8 atoms, 75 k-points): 5 s on 4 vCPUs (AMD EPYC).", "Our DFT code, HSE06 single point with band energies (8 atoms, 5×5×5 k-mesh, bands at 2 k-points): 59 s on 16 vCPUs (AMD EPYC).", "Our DFT code, r²SCAN single point with band energies (8 atoms, 128 k-points, bands at 4 k-points): 10 s on 4 vCPUs (AMD EPYC).", "Our DFT code, r²SCAN DFPT Γ-point phonons, permittivity and Born charges with their ground state (8 atoms, 128 k-points, 432-point k-mesh for the density and further k-points of its own for the field's response): 75 s on 16 vCPUs (AMD EPYC).", "pydefect, finite-size charge corrections, 12 runs: 2 to 3 s each on 4 vCPUs (AMD EPYC), summing to 25 s.", "Our DFT code, HSE06 single point of the perfect supercell for the step to the valence-band top (48 atoms, 1 k-point): 22 s on 16 vCPUs (Intel Xeon).", "Our DFT code, HSE06 single point with band edges for the step to the valence-band top (8 atoms, 125 k-points): 56 s on 16 vCPUs (Intel Xeon).", "Its runs, timed or not, include those on the perfect crystal, and the semilocal search for the defect's structures."]}}